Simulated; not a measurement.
{"formula": "La2MgIn2", "space_group": "C2/m", "property": "Bader charges", "method": {"name": "r²SCAN, with Bader's analysis of the density", "program": "our DFT code", "known_error": "In our tests on over 100 crystals, our DFT code's and VASP's mean charges of an element differed by 0.01 e in the median, and by about 0.3 e at most, in perchlorates, where our DFT code's match a calculation with all the electrons."}, "notes": ["Sites are numbered by element in the order of the structure's list, and are given only where an element's atoms differ by 0.05 e or more.", "A Bader charge is not an oxidation state: in a salt it's usually smaller, and in an alloy it also counts how the atoms share the space.", "Our own script averages the atoms' charges, and gives any maximum of the density on a bond between two like atoms of a non-metal or metalloid to those atoms.", "Electrons between the atoms, as in an electride, count as an atom's unless the density has a maximum there."], "caution": "The crystal's structure or ground state is in some doubt; see the notes after the results.", "structure": {"cell": {"a": 11.914, "b": 4.954, "c": 11.614, "beta": 117.65}, "sites": [["La", "4i", 0.013, 0, 0.3301], ["La", "4i", 0.178, 0, 0.0888], ["Mg", "4i", 0.2751, 0, 0.6439], ["In", "4i", 0.3625, 0, 0.4283], ["In", "4i", 0.483, 0, 0.1207]], "relaxed_in": "r²SCAN", "starting_structure": "a calculated one from the Alexandria database"}, "values": {"mean_charges_e": {"La": 1.25, "Mg": 1.24, "In": -1.87}, "charges_of_unlike_sites_e": {"In1": -1.9, "In2": -1.83}, "mean_basin_volumes_Å3": {"La": 28.4, "Mg": 10.1, "In": 42.5}}, "ground_state": {"method": "r²SCAN", "program": "our DFT code", "energy_above_hull_meV_per_atom": 35, "magnetic_order": "ferromagnetic", "kind_of_order_is_decided_in_this_method": false}, "notes_on_the_results": {"notes": ["The remaining notes are on the crystal's structure and ground state.", "The crystal's relaxation moved far from the starting structure.", "The magnetic order is undecided, since a rougher run with opposed spins, which are slight within the atomic spheres, ended near or below parallel spins and wasn't followed up. DFT often gives a metal weak moments that the real one lacks, so this one's may not be real."]}, "run_times": {"this_property": ["Our DFT code, r²SCAN single point with Bader charges (10 atoms, 300 k-points, spin-polarised): 50 s on 16 vCPUs (AMD EPYC)."]}}